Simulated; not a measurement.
{"material": "amorphous SiO₂/largely crystalline HfO₂ with an oxide layer of Cs", "family": "dipole layers between amorphous silica and largely crystalline hafnia", "design": {"dopant": "Cs", "codopant": null, "share": 50}, "added_cations_1e14_per_cm2": {"Cs": 7.26}, "method": "Learned potentials made this structure. NEP89 quenched the two films, and PET-MAD relaxed them, and then, with every mass set to 25 u, melted the middle of the stack at 5000 K, held it at 3200 K for 4.5 ps, cooled it to 1400 K in 9 ps and then to 100 K, and relaxed it. r²SCAN at 500 eV (PAW, Γ point, dipole correction) then relaxed it for up to 12 steps, towards 0.12 eV/Å. Atoms tagged 0 stayed where the potentials put them, and those tagged 2 moved as one body. The undoped stacks' and crystalline oxides' values were calculated beforehand in the DFT code, with the same PAW files. A threshold shift is the vacuum step of a blank, which is the same stack with a layer of HfO₂, less this stack's.", "check_against_measurements": "This method missed its check: for six elements, differences between mean shifts were 0.32 V off, where 0.25 was allowed and predicting no change gives 0.44. That supports a large change's direction, and not its size. The other quantities are unchecked. No measured shift was compared for Cs.", "limits": "There is no silicon channel, gate metal or fixed charge, and the layer was put at the interface by hand. The potentials have no explicit long-range electrostatics. PET-MAD's energies favour large dipoles more than r²SCAN's do, so it probably exaggerates differences between layers. The slab's free faces can set its gap. The melt's height is fixed by an assumed volume for each oxide, which the added thickness mostly repeats.", "note": "This is one small glass. Its step scatters from glass to glass by 0.6 to 1.2 V, depending on the layer, so only the mean of many is a prediction. A state's shares are as the DFT code divides it among the atoms, and another division would give other shares.", "zero_of_the_shifts": "The blank only adds HfO₂ to HfO₂, which should shift nothing, yet its vacuum step lies 0.26 ± 0.05 V from that of the stack with no layer, for an unknown cause. So the zero of these shifts is unsure by about that much, and those from the blank were mostly more negative than the measured ones.", "threshold_shift_of_all_cells_V": {"mean": -2.41, "standard_error": 0.131, "cells": 118, "mean_from_the_stack_with_no_layer": -2.133}, "r2SCAN": {"vacuum_step_hafnia_less_silica_eV": 0.553, "slab_gap_eV": 3.048, "highest_filled_state_shares": {"O": 0.9, "Si": 0.0, "Hf": 0.04, "Cs": 0.07}, "lowest_empty_state_shares": {"O": 0.54, "Si": 0.14, "Hf": 0.02, "Cs": 0.3}, "threshold_shift_V": -2.407, "largest_force_left_eV_per_angstrom": 0.584, "dopants": {"Cs": {"effective_coordination_number": 4.2, "oxygen_bond_angstrom": 2.95, "share_of_its_oxygens_on_Si": 0.43, "share_of_its_oxygens_on_Hf": 0.57}}, "Si_O_Si_bridges": 48, "oxygens_on_one_Si": 1, "O_O_bonds": 0}, "structure_from_the_learned_potentials": {"cell_angstrom": [10.5, 10.5, 30.0], "elements": "O O O O O O O O O O Si O O Si O Si O Si Si Si O O Si O Si Si O O O O O O O O O Si Si Si Si O O O O Si Si Si Si O O O O O O Si O Si Si Si O Si Si O O O Si O O O O O O O Hf O O Hf O O O Hf Hf O Hf O Hf Hf Hf Hf O Hf O O Hf O O O Hf Hf Hf O O O O O O O O O O O O Hf Hf O Hf Hf O O O Hf O O Hf O O O O O Hf O O O O O O Hf O O Hf O O O O Hf O Cs Cs Cs Cs Cs Cs Cs O O O Cs", "tags": "000000101001100110010111001110000001011111110011010100101011101010111111111211222211112211212122112222211112221211221211111121212122122122112222111111111111", "positions_angstrom": [[5.554, 1.892, 6.013], [6.562, 4.452, 5.505], [10.26, 9.547, 7.451], [0.335, 1.472, 8.569], [4.855, 10.169, 7.378], [3.696, 0.195, 5.037], [9.54, 5.082, 11.53], [0.95, 10.071, 5.124], [1.664, 9.351, 12.394], [6.982, 8.707, 7.479], [5.445, 3.518, 6.308], [3.568, 7.964, 12.738], [5.179, 1.465, 10.628], [2.313, 3.588, 5.941], [0.058, 5.784, 7.716], [3.418, 7.628, 9.389], [2.701, 5.445, 12.505], [0.138, 5.9, 6.102], [1.889, 1.726, 8.173], [3.822, 6.53, 12.076], [4.656, 7.613, 8.283], [2.008, 7.21, 8.722], [9.354, 6.688, 11.243], [8.116, 3.921, 9.49], [2.177, 0.62, 5.497], [10.296, 10.442, 8.779], [7.187, 4.31, 11.903], [3.029, 0.731, 11.88], [8.92, 2.358, 11.43], [8.821, 9.131, 5.42], [3.919, 3.954, 5.85], [5.776, 3.847, 7.897], [0.394, 7.495, 5.752], [2.238, 0.575, 7.106], [6.264, 9.827, 5.237], [5.829, 0.002, 10.979], [7.304, 8.705, 5.865], [3.575, 1.796, 10.785], [0.812, 6.155, 9.092], [7.74, 6.904, 11.496], [8.862, 0.311, 9.545], [6.186, 5.592, 9.865], [3.288, 9.013, 10.259], [2.039, 4.282, 11.467], [7.601, 5.665, 5.948], [6.919, 4.729, 8.701], [8.725, 0.775, 11.094], [4.966, 9.805, 12.148], [7.612, 5.646, 7.57], [3.814, 6.512, 10.473], [9.173, 5.46, 5.501], [9.792, 10.494, 12.047], [2.057, 3.175, 7.489], [10.387, 9.056, 5.908], [0.527, 9.561, 9.971], [5.102, 0.3, 5.894], [6.571, 5.76, 11.42], [5.566, 8.991, 8.243], [1.468, 5.021, 10.074], [3.288, 9.476, 11.872], [8.548, 3.872, 11.061], [7.103, 7.134, 5.41], [5.36, 6.039, 12.46], [1.957, 2.213, 5.075], [0.297, 9.286, 11.568], [1.336, 4.87, 5.591], [5.972, 9.528, 9.713], [10.077, 7.882, 12.081], [3.432, 3.367, 11.165], [10.034, 6.885, 9.806], [2.871, 1.529, 9.389], [7.265, 0.352, 11.649], [6.502, 5.612, 20.803], [8.211, 3.169, 17.39], [8.185, 6.978, 21.298], [1.28, 7.221, 23.43], [10.025, 2.02, 19.356], [1.327, 2.959, 17.31], [8.28, 5.855, 24.906], [10.03, 4.556, 24.535], [4.783, 1.972, 23.434], [4.783, 5.852, 24.903], [10.027, 5.889, 20.854], [0.999, 4.618, 20.257], [3.044, 0.252, 20.828], [1.506, 2.918, 19.184], [6.528, 9.804, 24.532], [6.533, 4.559, 24.533], [2.946, 6.874, 19.168], [6.571, 0.224, 20.74], [6.529, 8.332, 23.141], [3.125, 9.45, 19.256], [1.279, 1.97, 23.435], [4.75, 4.429, 21.284], [1.279, 8.661, 24.956], [8.278, 0.602, 24.91], [4.77, 8.223, 19.237], [10.044, 0.678, 20.868], [10.028, 9.806, 24.534], [3.031, 3.081, 23.149], [10.03, 3.082, 23.147], [8.277, 8.661, 24.953], [4.784, 3.412, 24.96], [6.3, 4.157, 19.317], [4.686, 8.131, 17.278], [4.768, 1.656, 21.387], [8.529, 4.598, 20.356], [4.777, 0.602, 24.905], [10.03, 8.331, 23.143], [3.03, 8.333, 23.143], [3.165, 1.632, 19.33], [8.28, 7.22, 23.428], [3.012, 5.628, 20.747], [8.206, 1.699, 21.31], [4.779, 7.22, 23.429], [3.031, 4.556, 24.536], [1.352, 6.953, 21.327], [1.281, 5.851, 24.904], [3.26, 4.168, 19.24], [8.084, 8.124, 19.124], [1.05, 9.809, 20.575], [6.378, 1.634, 19.314], [1.404, 8.268, 19.247], [8.621, 9.846, 20.254], [8.281, 3.413, 24.96], [1.362, 1.76, 21.303], [10.028, 5.803, 22.948], [10.037, 7.204, 19.337], [8.28, 1.969, 23.435], [6.495, 6.808, 19.187], [1.28, 3.41, 24.963], [3.023, 0.554, 22.949], [6.451, 9.404, 19.164], [3.03, 5.805, 22.949], [10.026, 0.554, 22.95], [4.765, 2.973, 19.902], [4.78, 8.66, 24.956], [6.527, 0.554, 22.949], [8.034, 2.933, 19.245], [4.819, 9.701, 21.027], [1.277, 0.601, 24.908], [6.532, 5.804, 22.946], [6.533, 3.083, 23.146], [3.029, 9.807, 24.534], [8.333, 8.205, 17.262], [3.278, 0.29, 16.868], [9.92, 5.306, 16.913], [6.593, 8.554, 15.09], [5.229, 5.325, 16.999], [9.477, 0.37, 16.97], [0.89, 1.663, 14.081], [2.242, 7.405, 15.468], [1.017, 3.381, 12.2], [4.756, 6.92, 21.147], [1.069, 8.855, 17.472], [5.525, 2.68, 13.508]]}, "structure_after_r2SCAN": {"cell_angstrom": [10.5, 10.5, 30.0], "elements": "O O O O O O O O O O Si O O Si O Si O Si Si Si O O Si O Si Si O O O O O O O O O Si Si Si Si O O O O Si Si Si Si O O O O O O Si O Si Si Si O Si Si O O O Si O O O O O O O Hf O O Hf O O O Hf Hf O Hf O Hf Hf Hf Hf O Hf O O Hf O O O Hf Hf Hf O O O O O O O O O O O O Hf Hf O Hf Hf O O O Hf O O Hf O O O O O Hf O O O O O O Hf O O Hf O O O O Hf O Cs Cs Cs Cs Cs Cs Cs O O O Cs", "tags": "000000101001100110010111001110000001011111110011010100101011101010111111111211222211112211212122112222211112221211221211111121212122122122112222111111111111", "positions_angstrom": [[5.554, 1.892, 6.013], [6.562, 4.452, 5.505], [10.26, 9.547, 7.451], [0.335, 1.472, 8.569], [4.855, 10.169, 7.378], [3.696, 0.195, 5.037], [9.502, 5.062, 11.53], [0.95, 10.071, 5.124], [1.629, 9.379, 12.356], [6.982, 8.707, 7.479], [5.445, 3.518, 6.308], [3.501, 7.996, 12.698], [5.172, 1.465, 10.609], [2.313, 3.588, 5.941], [0.058, 5.784, 7.716], [3.409, 7.626, 9.379], [2.717, 5.459, 12.504], [0.138, 5.9, 6.102], [1.889, 1.726, 8.173], [3.813, 6.56, 12.075], [4.656, 7.613, 8.283], [2.002, 7.188, 8.711], [9.329, 6.666, 11.233], [8.093, 3.901, 9.496], [2.177, 0.62, 5.497], [10.296, 10.442, 8.779], [7.143, 4.296, 11.928], [3.01, 0.725, 11.835], [8.885, 2.337, 11.433], [8.821, 9.131, 5.42], [3.919, 3.954, 5.85], [5.776, 3.847, 7.897], [0.394, 7.495, 5.752], [2.238, 0.575, 7.106], [6.264, 9.827, 5.237], [5.801, -0.002, 10.955], [7.304, 8.705, 5.865], [3.576, 1.811, 10.777], [0.806, 6.142, 9.101], [7.724, 6.889, 11.45], [8.854, 0.321, 9.51], [6.167, 5.568, 9.865], [3.263, 9.026, 10.212], [2.023, 4.299, 11.501], [7.601, 5.665, 5.948], [6.919, 4.729, 8.701], [8.701, 0.762, 11.062], [4.938, 9.798, 12.116], [7.612, 5.646, 7.57], [3.794, 6.521, 10.47], [9.173, 5.46, 5.501], [9.754, 10.46, 12.006], [2.057, 3.175, 7.489], [10.387, 9.056, 5.908], [0.504, 9.534, 9.949], [5.102, 0.3, 5.894], [6.544, 5.749, 11.43], [5.566, 8.991, 8.243], [1.437, 5.008, 10.092], [3.256, 9.487, 11.828], [8.493, 3.856, 11.081], [7.103, 7.134, 5.41], [5.353, 6.113, 12.455], [1.957, 2.213, 5.075], [0.268, 9.259, 11.544], [1.336, 4.87, 5.591], [5.974, 9.521, 9.699], [10.07, 7.852, 12.07], [3.366, 3.365, 11.14], [10.017, 6.868, 9.798], [2.896, 1.523, 9.362], [7.254, 0.303, 11.6], [4.856, 4.216, 19.983], [6.58, 1.929, 16.493], [6.548, 5.611, 20.486], [-0.378, 5.869, 22.6], [8.345, 0.663, 18.483], [-0.436, 1.816, 16.524], [6.621, 4.503, 24.076], [8.372, 3.204, 23.704], [3.124, 0.62, 22.603], [3.124, 4.5, 24.072], [8.366, 4.484, 20.06], [-0.658, 3.232, 19.488], [1.372, -1.054, 19.975], [-0.156, 1.595, 18.366], [4.87, 8.452, 23.702], [4.874, 3.207, 23.703], [1.337, 5.495, 18.402], [4.902, -1.064, 19.927], [4.87, 6.98, 22.31], [1.441, 8.062, 18.489], [-0.379, 0.618, 22.604], [3.12, 3.054, 20.416], [-0.38, 7.309, 24.125], [6.619, -0.749, 24.079], [3.126, 6.876, 18.583], [8.373, -0.639, 20.045], [8.369, 8.454, 23.703], [1.372, 1.729, 22.318], [8.372, 1.73, 22.316], [6.618, 7.309, 24.122], [3.125, 2.06, 24.129], [4.636, 2.842, 18.404], [3.107, 6.8, 16.618], [3.112, 0.333, 20.505], [6.85, 3.233, 19.522], [3.118, -0.75, 24.074], [8.372, 6.98, 22.313], [1.371, 6.981, 22.312], [1.495, 0.267, 18.409], [6.621, 5.868, 22.597], [1.368, 4.241, 19.948], [6.532, 0.406, 20.464], [3.12, 5.868, 22.598], [1.373, 3.204, 23.705], [-0.306, 5.598, 20.488], [-0.378, 4.499, 24.073], [1.572, 2.815, 18.422], [6.461, 6.806, 18.481], [-0.668, 8.494, 19.674], [4.746, 0.293, 18.417], [-0.232, 6.827, 18.529], [6.932, 8.515, 19.577], [6.622, 2.061, 24.129], [-0.292, 0.419, 20.452], [8.369, 4.451, 22.117], [8.376, 5.826, 18.583], [6.622, 0.617, 22.604], [4.866, 5.509, 18.472], [-0.379, 2.058, 24.132], [1.364, -0.798, 22.118], [4.818, 8.078, 18.39], [1.372, 4.453, 22.118], [8.367, -0.798, 22.119], [3.115, 1.64, 18.984], [3.121, 7.308, 24.126], [4.869, -0.798, 22.118], [6.383, 1.601, 18.34], [3.154, 8.378, 20.209], [-0.382, -0.751, 24.077], [4.873, 4.452, 22.115], [4.874, 1.731, 22.315], [1.37, 8.455, 23.703], [6.744, 6.843, 16.6], [1.44, -1.471, 15.94], [8.375, 4.385, 16.038], [4.947, 8.646, 15.515], [4.667, 4.557, 15.961], [8.449, -1.018, 15.976], [0.885, 1.48, 14.013], [1.242, 5.35, 15.271], [0.989, 3.504, 12.35], [3.099, 5.554, 20.367], [-0.516, 7.147, 16.672], [6.049, 1.975, 13.828]]}, "run_times": ["melt and quench of 2 cells with the learned potential PET-MAD, 64 runs (156 atoms): 2,062 to 5,764 s each on 4 vCPUs (AMD EPYC, Intel Xeon).", "r²SCAN relaxation, 125 runs (156 atoms): 145 to 1,074 s each on 16 vCPUs (AMD EPYC, Intel Xeon).", "HSE06 single point, 4 runs (156 atoms): 440 to 993 s each on 16 vCPUs (AMD EPYC, Intel Xeon)."]}